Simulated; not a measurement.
{"material": "InP/CdS₀.₆₂₅Se₀.₃₇₅ on InP(110)", "family": "junctions between semiconductors of different families", "design": {"substrate": "InP", "face": "110", "first": "InP", "second": "CdS0.625Se0.375"}, "junction": "InP/CdS₀.₆₂₅Se₀.₃₇₅ on InP(110)", "substrate": "InP", "face": "110", "method": "VASP. Each layer is strained to the substrate's lattice and relaxed in r²SCAN+rVV10. Its band edges are HSE06's, plus the shift that spin–orbit coupling gives the valence edge in r²SCAN. A superlattice of the two, relaxed in r²SCAN, lines them up. An alloy's conduction edge is the centre of its lowest unfolded valley. Its valence edge comes from the centre of its cell's three top levels, split again by the standard three-band formula, with its parents' calculated splitting under this strain and the cell's own strength of spin–orbit coupling.", "check_against_measurements": {"summary": "Against 14 measured junctions between families, the barrier for holes missed by 0.38 eV on average and by up to 0.75. Ten have germanium or its tin alloy as one side, six of them from one laboratory, and all ten steps came out too large in size. Only two join a III–V to a II–VI, and both came out about 0.2 eV too small. The other two, with silicon and copper chloride, came out 0.6 eV too small, and silicon-rich layers were left out of these rules after that was seen. Ten were measured on (001), where the offset depends on the interface's make-up, and all were calculated on (110). Barriers for electrons missed by 0.34 on average, their changes were no better than predicting none, and the gaps weren't scored.", "properties": {"barrier for holes": {"bar": "missed, with values 0.38 eV off on average against a bar of 0.34, though its error in a change is 0.17 where predicting no change has 0.49", "least_change_taken_as_resolved": "0.65 eV"}}, "failed": {"barrier for electrons": "an error in a change of 0.34 eV, against a bar of 0.17 and 0.33 for predicting no change"}}, "limits": "The atoms are at rest and the interfaces abrupt. Each layer is taken as coherent and uniform, whether or not it could be grown so. This method's gaps are mostly too small, by up to about 0.3 eV in cubic III–V compounds, 0.5 in cubic II–VI ones and 0.9 in ZnO, so it can close a narrow gap that is really open. Real interfaces between families mix and dope each other, which is left out. Against the centre of the top levels in cells of 256 atoms, in r²SCAN without spin–orbit coupling, an alloy's valence edge was mostly within 0.04 eV, but up to 0.12 too low in alloys of very unlike anions, whose highest, partly localised level lay up to 0.18 above it. The small cell also mixes the valleys, so the conduction edge can lie 0.3 eV above the cell's lowest level, and is then uncertain by about 0.1.", "definition": "A barrier is the step in energy that a carrier meets in passing from the first layer into the second, as the mean of the superlattice's two interfaces. For electrons it is the second layer's conduction edge less the first's, and for holes the first layer's valence edge less the second's.", "barriers_eV": {"HSE06": {"electrons": -0.227, "holes": 0.624}, "HSE06 with spin–orbit coupling": {"electrons": -0.227, "holes": 0.598}}, "alignment_as_calculated": "of type II, with electrons in the second layer and holes in the first, whose edges lie 1.16 eV apart, though its smaller barrier is near enough to zero for the method's error to change the type", "first_layer": {"material": "InP", "cell": "four atoms", "unstrained_a_by_Vegards_law_A": 5.885, "mean_strain_in_plane_percent": 0.0, "strain_along_growth_axis_percent": -0.0, "mean_tensile_stress_in_plane_GPa": -0.0, "mean_bond_lengths_A": {"In–P": 2.548}, "band_gap_eV": {"HSE06": 1.411, "HSE06 with spin–orbit coupling": 1.384}, "HSE06_valleys_above_conduction_edge_eV": {"Γ": [0.0], "L": [0.81, 0.81, 0.81, 0.81], "X": [0.97, 0.97, 0.97], "Δ": [1.04, 1.04, 1.04]}, "r2SCAN_splitting_of_top_two_valence_bands_eV": 0.0, "structure_before_relaxing": {"cell_A": [[4.161, 0.0, 0.0], [0.0, 5.885, 0.0], [0.0, 0.0, 4.161]], "symbols": ["In", "P", "In", "P"], "positions_A": [[0.0, 0.0, 1.04], [0.0, 1.471, 3.121], [2.081, 2.942, 3.121], [2.081, 4.414, 1.04]]}, "structure_after_relaxing": {"cell_A": [[4.161, 0.0, 0.0], [0.0, 5.885, 0.0], [0.0, 0.0, 4.161]], "symbols": ["In", "P", "In", "P"], "positions_A": [[0.0, 0.0, 1.04], [0.0, 1.471, 3.121], [2.081, 2.942, 3.121], [2.081, 4.414, 1.04]]}}, "second_layer": {"material": "CdS0.625Se0.375", "cell": "one special quasirandom structure of 32 atoms", "unstrained_a_by_Vegards_law_A": 5.957, "mean_strain_in_plane_percent": -1.21, "strain_along_growth_axis_percent": 1.28, "mean_tensile_stress_in_plane_GPa": -1.0, "mean_bond_lengths_A": {"Cd–S": 2.537, "Cd–Se": 2.628}, "band_gap_eV": {"HSE06": 1.809, "HSE06 with spin–orbit coupling": 1.755}, "HSE06_valleys_above_conduction_edge_eV": {"Γ": [0.0], "L": [1.99, 1.99, 1.83, 1.83], "X": [2.36, 2.36, 2.26], "Δ": [2.45, 2.45, 2.36]}, "splitting_of_top_two_valence_bands_from_its_parents_under_this_strain_eV": 0.055, "small_cells_own_highest_level_above_the_valence_edge_eV": -0.004, "structure_before_relaxing": {"cell_A": [[8.323, 0.0, 0.0], [0.0, 11.77, 0.0], [0.0, 0.0, 8.486]], "symbols": ["Cd", "S", "Cd", "S", "Cd", "S", "Cd", "S", "Cd", "S", "Cd", "S", "Cd", "S", "Cd", "Se", "Cd", "S", "Cd", "S", "Cd", "S", "Cd", "Se", "Cd", "Se", "Cd", "Se", "Cd", "Se", "Cd", "Se"], "positions_A": [[0.0, 0.0, 1.061], [0.0, 1.471, 3.182], [2.081, 2.942, 3.182], [2.081, 4.414, 1.061], [0.0, 0.0, 5.304], [0.0, 1.471, 7.425], [2.081, 2.942, 7.425], [2.081, 4.414, 5.304], [0.0, 5.885, 1.061], [0.0, 7.356, 3.182], [2.081, 8.828, 3.182], [2.081, 10.299, 1.061], [0.0, 5.885, 5.304], [0.0, 7.356, 7.425], [2.081, 8.828, 7.425], [2.081, 10.299, 5.304], [4.161, 0.0, 1.061], [4.161, 1.471, 3.182], [6.242, 2.942, 3.182], [6.242, 4.414, 1.061], [4.161, 0.0, 5.304], [4.161, 1.471, 7.425], [6.242, 2.942, 7.425], [6.242, 4.414, 5.304], [4.161, 5.885, 1.061], [4.161, 7.356, 3.182], [6.242, 8.828, 3.182], [6.242, 10.299, 1.061], [4.161, 5.885, 5.304], [4.161, 7.356, 7.425], [6.242, 8.828, 7.425], [6.242, 10.299, 5.304]]}, "structure_after_relaxing": {"cell_A": [[8.323, 0.0, 0.0], [0.0, 11.77, 0.0], [0.0, 0.0, 8.533]], "symbols": ["Cd", "S", "Cd", "S", "Cd", "S", "Cd", "S", "Cd", "S", "Cd", "S", "Cd", "S", "Cd", "Se", "Cd", "S", "Cd", "S", "Cd", "S", "Cd", "Se", "Cd", "Se", "Cd", "Se", "Cd", "Se", "Cd", "Se"], "positions_A": [[0.06, 0.091, 1.066], [0.022, 1.493, 3.178], [2.076, 2.978, 3.199], [2.051, 4.358, 1.067], [0.004, 0.161, 5.333], [0.022, 1.493, 7.488], [2.076, 2.978, 7.468], [2.047, 4.353, 5.333], [0.005, 5.866, 1.066], [0.026, 7.293, 3.178], [2.018, 8.863, 3.133], [2.064, 10.323, 1.067], [0.063, 5.937, 5.333], [0.026, 7.293, 7.487], [2.018, 8.863, 7.533], [2.066, 10.311, 5.333], [4.097, 0.062, 1.066], [4.137, 1.491, 3.177], [6.244, 2.904, 3.135], [6.274, 4.364, 1.067], [4.156, 0.134, 5.333], [4.137, 1.492, 7.488], [6.244, 2.904, 7.531], [6.273, 4.357, 5.333], [4.161, 5.75, 1.066], [4.14, 7.31, 3.177], [6.308, 8.79, 3.2], [6.254, 10.324, 1.067], [4.098, 5.822, 5.333], [4.14, 7.31, 7.489], [6.308, 8.79, 7.467], [6.255, 10.322, 5.333]]}}, "superlattice_before_relaxing": {"cell_A": [[8.323, 0.0, 0.0], [0.0, 11.77, 0.0], [0.0, 0.0, 33.711]], "symbols": ["In", "P", "In", "P", "In", "P", "In", "P", "In", "P", "In", "P", "In", "P", "In", "P", "In", "P", "In", "P", "In", "P", "In", "P", "In", "P", "In", "P", "In", "P", "In", "P", "In", "P", "In", "P", "In", "P", "In", "P", "In", "P", "In", "P", "In", "P", "In", "P", "In", "P", "In", "P", "In", "P", "In", "P", "In", "P", "In", "P", "In", "P", "In", "P", "Cd", "S", "Cd", "S", "Cd", "S", "Cd", "S", "Cd", "S", "Cd", "S", "Cd", "S", "Cd", "Se", "Cd", "S", "Cd", "S", "Cd", "S", "Cd", "Se", "Cd", "Se", "Cd", "Se", "Cd", "Se", "Cd", "Se", "Cd", "S", "Cd", "S", "Cd", "S", "Cd", "S", "Cd", "S", "Cd", "S", "Cd", "S", "Cd", "Se", "Cd", "S", "Cd", "S", "Cd", "S", "Cd", "Se", "Cd", "Se", "Cd", "Se", "Cd", "Se", "Cd", "Se"], "positions_A": [[0.0, 0.0, 1.04], [0.0, 1.471, 3.121], [2.081, 2.942, 3.121], [2.081, 4.414, 1.04], [0.0, 0.0, 5.202], [0.0, 1.471, 7.282], [2.081, 2.942, 7.282], [2.081, 4.414, 5.202], [0.0, 0.0, 9.363], [0.0, 1.471, 11.444], [2.081, 2.942, 11.444], [2.081, 4.414, 9.363], [0.0, 0.0, 13.524], [0.0, 1.471, 15.605], [2.081, 2.942, 15.605], [2.081, 4.414, 13.524], [0.0, 5.885, 1.04], [0.0, 7.356, 3.121], [2.081, 8.828, 3.121], [2.081, 10.299, 1.04], [0.0, 5.885, 5.202], [0.0, 7.356, 7.282], [2.081, 8.828, 7.282], [2.081, 10.299, 5.202], [0.0, 5.885, 9.363], [0.0, 7.356, 11.444], [2.081, 8.828, 11.444], [2.081, 10.299, 9.363], [0.0, 5.885, 13.524], [0.0, 7.356, 15.605], [2.081, 8.828, 15.605], [2.081, 10.299, 13.524], [4.161, 0.0, 1.04], [4.161, 1.471, 3.121], [6.242, 2.942, 3.121], [6.242, 4.414, 1.04], [4.161, 0.0, 5.202], [4.161, 1.471, 7.282], [6.242, 2.942, 7.282], [6.242, 4.414, 5.202], [4.161, 0.0, 9.363], [4.161, 1.471, 11.444], [6.242, 2.942, 11.444], [6.242, 4.414, 9.363], [4.161, 0.0, 13.524], [4.161, 1.471, 15.605], [6.242, 2.942, 15.605], [6.242, 4.414, 13.524], [4.161, 5.885, 1.04], [4.161, 7.356, 3.121], [6.242, 8.828, 3.121], [6.242, 10.299, 1.04], [4.161, 5.885, 5.202], [4.161, 7.356, 7.282], [6.242, 8.828, 7.282], [6.242, 10.299, 5.202], [4.161, 5.885, 9.363], [4.161, 7.356, 11.444], [6.242, 8.828, 11.444], [6.242, 10.299, 9.363], [4.161, 5.885, 13.524], [4.161, 7.356, 15.605], [6.242, 8.828, 15.605], [6.242, 10.299, 13.524], [0.06, 0.091, 17.712], [0.022, 1.493, 19.823], [2.076, 2.978, 19.844], [2.051, 4.358, 17.712], [0.004, 0.161, 21.978], [0.022, 1.493, 24.133], [2.076, 2.978, 24.113], [2.047, 4.353, 21.978], [0.005, 5.866, 17.712], [0.026, 7.293, 19.824], [2.018, 8.863, 19.778], [2.064, 10.323, 17.712], [0.063, 5.937, 21.978], [0.026, 7.293, 24.133], [2.018, 8.863, 24.178], [2.066, 10.311, 21.978], [4.097, 0.062, 17.712], [4.137, 1.491, 19.823], [6.244, 2.904, 19.78], [6.274, 4.364, 17.712], [4.156, 0.134, 21.978], [4.137, 1.492, 24.133], [6.244, 2.904, 24.176], [6.273, 4.357, 21.978], [4.161, 5.75, 17.712], [4.14, 7.31, 19.822], [6.308, 8.79, 19.845], [6.254, 10.324, 17.712], [4.098, 5.822, 21.978], [4.14, 7.31, 24.134], [6.308, 8.79, 24.112], [6.255, 10.322, 21.979], [0.06, 0.091, 26.244], [0.022, 1.493, 28.356], [2.076, 2.978, 28.377], [2.051, 4.358, 26.245], [0.004, 0.161, 30.511], [0.022, 1.493, 32.666], [2.076, 2.978, 32.646], [2.047, 4.353, 30.511], [0.005, 5.866, 26.244], [0.026, 7.293, 28.356], [2.018, 8.863, 28.311], [2.064, 10.323, 26.245], [0.063, 5.937, 30.511], [0.026, 7.293, 32.665], [2.018, 8.863, 32.711], [2.066, 10.311, 30.511], [4.097, 0.062, 26.244], [4.137, 1.491, 28.355], [6.244, 2.904, 28.313], [6.274, 4.364, 26.245], [4.156, 0.134, 30.511], [4.137, 1.492, 32.666], [6.244, 2.904, 32.709], [6.273, 4.357, 30.511], [4.161, 5.75, 26.244], [4.14, 7.31, 28.355], [6.308, 8.79, 28.378], [6.254, 10.324, 26.245], [4.098, 5.822, 30.511], [4.14, 7.31, 32.667], [6.308, 8.79, 32.645], [6.255, 10.322, 30.511]]}, "superlattice_after_relaxing": {"cell_A": [[8.323, 0.0, 0.0], [0.0, 11.77, 0.0], [0.0, 0.0, 33.711]], "symbols": ["In", "P", "In", "P", "In", "P", "In", "P", "In", "P", "In", "P", "In", "P", "In", "P", "In", "P", "In", "P", "In", "P", "In", "P", "In", "P", "In", "P", "In", "P", "In", "P", "In", "P", "In", "P", "In", "P", "In", "P", "In", "P", "In", "P", "In", "P", "In", "P", "In", "P", "In", "P", "In", "P", "In", "P", "In", "P", "In", "P", "In", "P", "In", "P", "Cd", "S", "Cd", "S", "Cd", "S", "Cd", "S", "Cd", "S", "Cd", "S", "Cd", "S", "Cd", "Se", "Cd", "S", "Cd", "S", "Cd", "S", "Cd", "Se", "Cd", "Se", "Cd", "Se", "Cd", "Se", "Cd", "Se", "Cd", "S", "Cd", "S", "Cd", "S", "Cd", "S", "Cd", "S", "Cd", "S", "Cd", "S", "Cd", "Se", "Cd", "S", "Cd", "S", "Cd", "S", "Cd", "Se", "Cd", "Se", "Cd", "Se", "Cd", "Se", "Cd", "Se"], "positions_A": [[0.003, 0.035, 1.115], [-0.001, 1.57, 3.137], [2.079, 3.034, 3.132], [2.076, 4.456, 1.036], [0.001, 0.086, 5.211], [0.001, 1.565, 7.285], [2.081, 3.036, 7.288], [2.082, 4.509, 5.211], [0.001, 0.094, 9.363], [-0.001, 1.557, 11.446], [2.08, 3.025, 11.449], [2.08, 4.502, 9.372], [0.001, 0.092, 13.532], [0.007, 1.537, 15.613], [2.079, 2.969, 15.532], [2.082, 4.515, 13.52], [0.003, 5.895, 1.099], [-0.001, 7.457, 3.108], [2.08, 8.93, 3.131], [2.073, 10.37, 1.044], [0.001, 5.98, 5.195], [0.001, 7.446, 7.282], [2.08, 8.919, 7.299], [2.082, 10.388, 5.22], [0.001, 5.975, 9.363], [-0.001, 7.448, 11.443], [2.08, 8.92, 11.453], [2.08, 10.394, 9.375], [0.002, 5.981, 13.529], [0.005, 7.394, 15.636], [2.077, 8.839, 15.55], [2.082, 10.392, 13.54], [4.159, 0.02, 1.082], [4.163, 1.565, 3.11], [6.244, 3.039, 3.15], [6.247, 4.461, 1.056], [4.161, 0.092, 5.197], [4.161, 1.564, 7.28], [6.243, 3.034, 7.298], [6.241, 4.511, 5.225], [4.161, 0.093, 9.362], [4.163, 1.556, 11.449], [6.243, 3.03, 11.457], [6.243, 4.503, 9.378], [4.16, 0.097, 13.544], [4.154, 1.535, 15.635], [6.244, 2.953, 15.54], [6.24, 4.512, 13.533], [4.159, 5.87, 1.162], [4.163, 7.46, 3.138], [6.243, 8.934, 3.126], [6.25, 10.373, 1.039], [4.161, 5.983, 5.216], [4.161, 7.45, 7.292], [6.243, 8.916, 7.291], [6.241, 10.389, 5.216], [4.161, 5.97, 9.362], [4.163, 7.453, 11.429], [6.243, 8.924, 11.439], [6.243, 10.395, 9.363], [4.16, 5.986, 13.505], [4.155, 7.401, 15.601], [6.244, 8.814, 15.512], [6.241, 10.392, 13.524], [0.062, 0.058, 17.649], [0.023, 1.405, 19.812], [2.077, 2.896, 19.817], [2.069, 4.323, 17.69], [0.003, 0.077, 21.971], [0.021, 1.399, 24.133], [2.076, 2.886, 24.105], [2.048, 4.255, 21.965], [0.002, 5.869, 17.651], [0.03, 7.188, 19.845], [2.023, 8.755, 19.761], [2.072, 10.232, 17.684], [0.061, 5.837, 21.995], [0.024, 7.206, 24.137], [2.021, 8.775, 24.153], [2.063, 10.221, 21.95], [4.094, 0.049, 17.676], [4.134, 1.405, 19.84], [6.241, 2.815, 19.741], [6.255, 4.324, 17.678], [4.155, 0.042, 21.987], [4.138, 1.399, 24.139], [6.244, 2.816, 24.157], [6.273, 4.256, 21.951], [4.161, 5.813, 17.552], [4.136, 7.194, 19.802], [6.303, 8.666, 19.847], [6.246, 10.249, 17.729], [4.1, 5.723, 21.969], [4.14, 7.216, 24.123], [6.305, 8.704, 24.099], [6.257, 10.231, 21.96], [0.056, -0.004, 26.247], [0.023, 1.404, 28.359], [2.076, 2.892, 28.368], [2.054, 4.27, 26.236], [0.002, 0.069, 30.515], [0.011, 1.418, 32.688], [2.081, 2.954, 32.723], [2.047, 4.245, 30.516], [0.004, 5.775, 26.247], [0.027, 7.194, 28.364], [2.021, 8.765, 28.292], [2.064, 10.228, 26.227], [0.059, 5.829, 30.514], [0.009, 7.254, 32.648], [2.012, 8.856, 32.751], [2.061, 10.219, 30.484], [4.1, -0.033, 26.247], [4.137, 1.402, 28.354], [6.244, 2.814, 28.295], [6.272, 4.275, 26.229], [4.159, 0.027, 30.496], [4.15, 1.411, 32.657], [6.24, 2.907, 32.789], [6.277, 4.242, 30.506], [4.162, 5.67, 26.246], [4.138, 7.205, 28.376], [6.305, 8.689, 28.381], [6.254, 10.223, 26.245], [4.105, 5.704, 30.532], [4.155, 7.284, 32.65], [6.312, 8.839, 32.759], [6.26, 10.225, 30.511]]}, "run_times": ["r²SCAN+rVV10 relaxation of a strained layer in VASP, 2 runs (4 to 32 atoms): 53 to 1,642 s each on 16 vCPUs (Intel Xeon).", "r²SCAN and HSE06 levels of a strained layer in VASP, 2 runs (4 to 32 atoms): 90 to 2,618 s each on 16 vCPUs (AMD EPYC, Intel Xeon).", "r²SCAN levels of a strained layer, without and with spin–orbit coupling, in VASP, 2 runs (4 to 32 atoms): 52 to 902 s each on 16 vCPUs (AMD EPYC, Intel Xeon).", "r²SCAN relaxation of the superlattice in VASP (128 atoms): 3,201 s on 60 vCPUs (AMD EPYC)."]}